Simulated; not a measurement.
{"formula": "GdPuMn2As2O2", "space_group": "P4mm", "property": "plasma frequency and Fermi velocity", "method": {"name": "r²SCAN", "program": "The DFT code and BoltzTraP2 26.3.1", "known_error": "In our tests on 28 metals, its plasma frequencies missed the measured ones by 13% in the median and were mostly too high, most of all in the magnets Fe and FeSn, at 1.7 and 2.6 times the measured."}, "notes": ["BoltzTraP2 interpolated the bands from 648 irreducible k-points. The sums over the Fermi surface are at 300 K, without spin–orbit coupling, averaged over magnetic domains. The plasma frequency is Drude's, unscreened. All electrons are taken to have one mean free path λ, which isn't calculated. Correlations that make electrons heavier are left out.", "In reality an actinide's 5f bands are much changed by spin–orbit coupling and by correlation, which are left out, so these figures are only a rough guide wherever those bands reach the Fermi level.", "These are the figures of the magnetic order that is given, and can change much with that order.", "The remaining notes are on the crystal's structure and ground state.", "A partly filled 5f shell has several states in r²SCAN, and a calculation can end in one that is up to 0.1 eV per atom above the lowest, with another gap and another ranking of the magnetic orders. In our tests, r²SCAN's volumes for metals with moments on plutonium ran from 6% too small to 10% too large.", "The ground state's moments on plutonium are the spins alone, without the orbital moments that spin–orbit coupling brings. The real moments on plutonium, and their order, may be quite different, and in many such metals they vanish.", "DFT can miss strong correlation in the 5f bands of plutonium, so the real states at the Fermi level may be quite different.", "The ground state's two gaps alone don't show whether spin–orbit coupling has inverted the bands.", "r²SCAN can give a metal moments that are too large, or that the real one lacks, and can choose the wrong order."], "caution": "Some of these results are doubtful; see the notes after them.", "structure": {"cell": {"a": 4.002, "c": 8.85}, "sites": [["Gd", "1a", 0, 0, 0], ["Pu", "1b", 0.5, 0.5, 0.2609], ["Mn", "2c", 0.5, 0, 0.6258], ["As", "1a", 0, 0, 0.451], ["As", "1b", 0.5, 0.5, 0.7992], ["O", "2c", 0.5, 0, 0.1228]], "relaxed_in": "r²SCAN", "starting_structure": "a calculated one from the Open Quantum Materials Database"}, "values": {"plasma_frequency_eV": 0.26, "rms_fermi_velocity_1e5_m_per_s": 0.77, "resistivity_times_mean_free_path_1e-16_ohm_m2": 684, "lowest_plasma_frequency_eV": 0.09, "highest_plasma_frequency_eV": 0.31, "resistivity_times_mean_free_path_along_best_axis_1e-16_ohm_m2": 494, "resistivity_times_mean_free_path_along_worst_axis_1e-16_ohm_m2": null, "spin_polarisation_of_current_percent": -100}, "ground_state": {"method": "r²SCAN", "program": "dft", "energy_above_hull_meV_per_atom": 0, "magnetic_order": "ferrimagnetic", "kind_of_order_is_decided_in_this_method": false}, "notes_on_the_results": {"notes": ["The plasma frequency is 0.31 eV in the ab plane and 0.09 along c, with a root mean square of 0.26.", "The resistivity times λ is 494 × 10⁻¹⁶ Ω m² in the ab plane and 3000 along c, with a harmonic mean of 684. A product of over 999 isn't given as a value, since it is only rough, and the k-mesh's noise can make it far too low.", "The mean plasma frequency is 0.00 eV for the majority spin and 0.26 eV for the minority spin, which add in squares. In these sums the two spins have 0.00 and 0.07 states per eV and atom. With one relaxation time, the current's spin polarisation is 100%, in favour of the minority spin.", "A plasma frequency under 0.2 eV may be mostly the k-mesh's noise.", "In this method it has few carriers, whose number rests on a slight overlap of the bands, so these figures are only rough.", "The remaining notes are on the crystal's structure and ground state.", "The ground state's bands, in r²SCAN, touch or overlap only slightly, and that functional can close a real gap.", "Its orders lie further apart than couplings of spins could put them, mostly by their fillings of the 5f orbitals, so the order is in doubt."]}, "run_times": {"this_property": ["r²SCAN single point with band energies, 5 runs (8 atoms, 648 k-points, spin-polarised): from 53 s (bands at 100 k-points) to 4.6 min (bands at 648 k-points) on 16 vCPUs, summing to 11 min.", "BoltzTraP2, band interpolation and Boltzmann transport, 3 runs (8 atoms, 9 bands): from 3 s (100 irreducible k-points) to 5 s (648 irreducible k-points) on 4 vCPUs (Intel Xeon), summing to 12 s.", "Together these used 3.0 vCPU-hours."]}}